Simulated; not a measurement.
{"formula": "Rb2ScInBr6", "space_group": "R-3", "property": "refractive index and optical absorption", "method": {"name": "r²SCAN+rVV10 by independent particles, moved to HSE06's gap, without excitons, local fields, phonons or spin–orbit coupling", "program": "dft", "known_error": "In our tests on 54 crystals with direct gaps over 1.2 eV, it missed the refractive index measured below the gap by 3% on average, while Abbe numbers were about a quarter too high, and absorption near the edge was often only half the measured."}, "notes": ["The onsets share the error of HSE06's gap. In our tests on 31 oxides and halides of Zn, Cd, Ga, In, Ge, Sn or Sb, HSE06's gap was nearly always narrower than the measured one, by 0.55 eV on average.", "Coordinates of k are in the reciprocal axes of the conventional cell.", "The remaining notes are on the crystal's structure and ground state.", "The gap of a halide in r²SCAN+rVV10 is typically 25 to 35% too narrow, by our tests."], "structure": {"cell": {"a": 8.236, "c": 17.968}, "sites": [["Rb", "6c", 0, 0, 0.2485], ["Sc", "3a", 0, 0, 0], ["In", "3b", 0, 0, 0.5], ["Br", "18f", 0.0449, 0.4363, 0.7508]], "relaxed_in": "r²SCAN+rVV10", "starting_structure": "a calculated one from the Alexandria database"}, "values": {"refractive_index_at_long_wavelengths": 1.92, "electronic_permittivity": 3.68, "refractive_index_at_589_nm": 2.01, "refractive_index_at_589_nm_by_polarisation": {"across c": 2.03, "along c": 1.98}, "birefringence_at_long_wavelengths": 0.043, "birefringence_at_589_nm": 0.048, "abbe_number": 12, "onset_of_direct_absorption_at_1_per_μm_eV": 3.18, "onset_above_band_gap_eV": 0.02, "onset_of_direct_absorption_at_10_per_μm_eV": 3.37, "direct_absorption_at_589_nm_per_μm": 0, "efficiency_of_an_ideal_solar_cell_0.5_μm_thick_by_direct_absorption_percent": 2.8}, "ground_state": {"method": "r²SCAN+rVV10", "program": "dft", "energy_above_hull_meV_per_atom": 36, "magnetic_order": "none"}, "notes_on_the_results": {"notes": ["Every transition is moved up by 0.75 eV, which makes the least direct gap 3.17 eV, as in HSE06. That is also its band gap, to within 0.02 eV.", "The transition across r²SCAN+rVV10's least direct gap, at the zone-boundary point k = (0.5, 0, 0.5), is weak: its Kane energy 2|p|²/m is 0.73 eV, as a mean over polarisations (0.44 across c and 1.3 along c). The first transition at that point whose mean Kane energy is 1 eV or more lies 0.83 eV higher.", "The polarisations' onsets lie close together: their spread, from where one reaches 1 per μm to where all do, is 0.02 eV.", "Up to 10 eV, the mean ε₂, smoothed by 0.1 eV, has 6 peaks, of which the lowest in energy and the most prominent are 2.5 at 3.5 eV, 3.8 at 5.2 eV, 3.8 at 5.8 eV and 3.4 at 7.1 eV.", "Sunlight (AM1.5G) offers 1.2 mA/cm² above the band gap of 3.16 eV, of which a film 500 nm thick on a mirror, with no reflection at its front, absorbs 1.1. With only the radiative loss of a perfect absorber with that gap, a film's efficiency would be 2.8%."]}, "run_times": {"this_property": ["HSE06 single point with band energies (10 atoms, 3×3×3 k-mesh, bands at 4 k-points): 16 s on 16 vCPUs (Intel Xeon).", "r²SCAN+rVV10 single point with independent-particle optics (10 atoms, 4×4×4 k-mesh, 108 bands, k·p interpolation between the k-points): 64 s on 4 vCPUs (Intel Xeon).", "r²SCAN+rVV10 single point with independent-particle optics (10 atoms, 4×4×4 k-mesh, 1 k-point for the optics, 26 empty bands): 36 s on 4 vCPUs (Intel Xeon).", "Together these used 11 vCPU-minutes."]}}